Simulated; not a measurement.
{"formula": "ScIn3F6", "space_group": "I4/m", "property": "elastic stiffness", "method": {"name": "r²SCAN, from the stresses under small strains with the atoms relaxed, at 0 K", "program": "dft", "known_error": "In our tests of r²SCAN on semiconductors and insulators without moments, the bulk modulus was typically 6% from the measured one (167 crystals), and the shear modulus 4%, mostly too high (57)."}, "notes": ["The remaining notes are on the crystal's structure and ground state.", "The gap of a halide in r²SCAN is typically 25 to 35% too narrow, by our tests."], "caution": "Some of these results are doubtful; see the notes after them.", "values": {"bulk_modulus_GPa": null, "shear_modulus_GPa": null, "young_modulus_GPa": null, "poisson_ratio": null, "elastically_stable": null, "elastic_constants_GPa": null, "density_g_per_cm3": 4.53}, "structure": {"cell": {"a": 6.32, "c": 9.239}, "sites": [["Sc", "2a", 0, 0, 0], ["In", "2b", 0, 0, 0.5], ["In", "4d", 0, 0.5, 0.25], ["F", "4e", 0, 0, 0.2183], ["F", "8h", 0.1264, 0.2941, 0]], "relaxed_in": "r²SCAN", "starting_structure": "a calculated one from the Open Quantum Materials Database"}, "ground_state": {"method": "r²SCAN", "program": "dft", "energy_above_hull_meV_per_atom": 119, "magnetic_order": "none"}, "notes_on_the_results": {"notes": ["A strain of about 1% moves atoms by up to 0.59 Å, and that cell ends about 6 meV per atom below the relaxed crystal. So the crystal is unstable, or only a small barrier keeps it from a lower structure, and there are no reliable elastic constants. Atoms of the site F1, counting that element's sites in the structure's order, move furthest, one of them roughly along [110], under the strain ε₃ = −1%, ε₄ = −1.5%, ε₆ = −1.5% (x along a and y in the plane of a and b).", "A linear fit to the stresses all the same gives, in GPa, C₁₁ = 38.7, C₁₂ = 38.1, C₁₃ = 34.1, C₃₃ = 55.5, C₄₄ = −70.9, C₆₆ = 5.8, C₁₆ = −1.9 (atoms relaxed under strains of about 1%, x along a and y in the plane of a and b). By those the crystal would be mechanically unstable, but such a fit can't show that it is. These numbers may be far off, and don't count as results.", "That fit includes the lower structure's stress, so its numbers aren't this crystal's."]}, "run_times": {"this_property": ["r²SCAN relaxation in a fixed cell for the elastic constants, 4 runs (10 atoms, 5×5×5 k-mesh): from 13 s (5 steps) to 19 s (8 steps) on 16 vCPUs, summing to 66 s."]}}